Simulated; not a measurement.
{"reaction": "SnCl3(NiPr2) → SnHCl3 + iPrN=CMe2", "what": "β-Hydride elimination from NiPr2 in trichloro(diisopropylamido)tin, in the gas", "ligands": {"NiPr2": "diisopropylamido"}, "about": "Each species is calculated as one uncharged molecule in vacuum, in its lowest form found, whatever its form in a real solid, liquid or vapour. Molecules are chosen to fill series, and some have never been made.", "series": ["β-Hydride elimination from NiPr2 in MCl3(NiPr2), in the gas", "β-Hydride elimination from X in SnCl3X, in the gas", "β-Hydride elimination from NiPr2 in Sn(NiPr2)Z3, in the gas"], "method": {"program": "The DFT code, in Gaussian basis sets, with all electrons and scalar relativity (X2C).", "structures": "Shapes, conformers and spins were searched with the learned potential OrbMol-v2. The lowest few of each spin were then relaxed in PBE0-D3(BJ), which also gave the harmonic vibrations. That used x2c-TZVPPall on C and H, and the energies' basis on other atoms.", "energies": "Single points on those structures, each with a search for lower electronic states, in x2c-TZVPPall (quadruple zeta from K on) with added diffuse functions, and with no counterpoise correction. Open shells are unrestricted, and so is a singlet where that lowers it. Each species has the spin that is lowest in ωB97M-V, which is the main method. ωB97M(2) is a double hybrid.", "CCSD(T)": "On restricted Hartree–Fock orbitals, in x2c-TZVPPall, plus MP2's change on going to x2c-QZVPPall with added diffuse functions. Hf to Hg instead have cc-pwCVTZ-PP and cc-pwCVQZ-PP, with core potentials. The valence is correlated, with any shells just under it, and the rest is frozen. It isn't extrapolated to a complete basis.", "thermal_terms": "An ideal gas at 1 bar, of rigid rotors with PBE0-D3(BJ)'s unscaled harmonic vibrations. The entropy of modes under about 100 cm⁻¹ is damped by Grimme's formula. Only one conformer counts, so entropies and free energies of floppy molecules are rough. All the methods share these terms, and the spin–orbit shift.", "charges_and_bond_orders": "Intrinsic charges and spin populations come from the DFT code's own form of intrinsic atomic orbitals, and bond orders are Wiberg–Mayer indices in similar orbitals.", "spin_orbit_coupling": "Its shift is that of self-consistent two-component PBE0, in a triple-zeta basis with spin–orbit core potentials on heavy atoms. A light degenerate radical has its first-order lowering instead, and a free F, Cl or Br atom has its hydride's shift plus that lowering (an atom's from the DFT code's built-in PBE atom)."}, "check_against_measurements": "This kind of step is unchecked, as the check had no such case. On 16 measured enthalpies of reductive elimination (of H2, CH4, SiH4 or a halogen, mostly from groups 13 and 14), ωB97M-V is off by a mean of 11 kJ/mol (3.7%), and passes the marks that were set beforehand.", "check_of_the_search": "Of 139 random reactions that were searched again, with 2.5 times the effort and other random starts, 0 of 263 species and 2 of 32 saddles came out over 4 kJ/mol lower. The largest fall in a barrier was 41 kJ/mol (13%). The reaction enthalpies moved by a mean of 0.1 kJ/mol (0.04%). That leaves out 1 whose repeat hadn't ended.", "products_less_reactants": {"enthalpy_at_298_K_kJ_per_mol": {"ωB97M-V": 78.1, "PBE0-D3(BJ)": 82.3, "r²SCAN-D4": 74.3, "ωB97M(2)": 82.2, "CCSD(T)": 82.2}, "agreement": "The 5 values agree on its sign. They span 8 kJ/mol, or 10% of ωB97M-V's.", "its_parts_kJ_per_mol": {"ωB97M-V electronic energy": 96.5, "spin–orbit shift": -0.1, "PBE0-D3(BJ) zero-point energy": -18.9, "heating to 298 K": 0.7}, "PBE0-D3(BJ)_entropy_at_298_K_J_per_mol_K": 188, "ωB97M-V_Gibbs_energy_at_1_bar_kJ_per_mol": {"298 K": 22, "500 K": -18, "700 K": -58}, "D3(BJ)_dispersion's_part_of_PBE0's_value_kJ_per_mol": 28.6}, "barrier": {"path": "One step, in the reactant's spin, in which a hydrogen moves from the ligand's β carbon to the centre, through a four-membered ring. No other mechanism was searched, and one may be faster.", "search": "It's the lowest found in 24 tries with the learned potential OrbMol-v2, refined in PBE0-D3(BJ). It was followed downhill to both sides in PBE0-D3(BJ) too.", "check_against_measurements": "This reaction counts as unchecked, as the check had too few cases like it. A check on 9 measured activation energies (of β-hydride elimination from alkyls of B, Al and Ga, and of the decay of SiH4, Si2H6 and GeH4) missed its marks, as only 5 gave a saddle in PBE0. With ωB97M-V added for such saddles, 9 of the same cases give one, and ωB97M-V is off by a mean of 10 kJ/mol (6.3%), and most on Si2H6, whose saddle lies under its products. Its changes between like molecules are 83% off, and too few are clear for a verdict.", "from_the_separate_reactants_to_the_saddle_without_tunnelling": {"enthalpy_at_298_K_kJ_per_mol": {"ωB97M-V": 206.7, "PBE0-D3(BJ)": 198.3, "r²SCAN-D4": 184.8, "ωB97M(2)": 210.2, "CCSD(T)": 211.8}, "agreement": "The 5 values agree on its sign. They span 27 kJ/mol, or 13% of ωB97M-V's.", "its_parts_kJ_per_mol": {"ωB97M-V electronic energy": 223.9, "spin–orbit shift": 0.1, "PBE0-D3(BJ) zero-point energy": -16.2, "heating to 298 K": -1.2}, "PBE0-D3(BJ)_entropy_at_298_K_J_per_mol_K": -12, "ωB97M-V_Gibbs_energy_at_1_bar_kJ_per_mol": {"298 K": 210, "500 K": 211, "700 K": 212}, "D3(BJ)_dispersion's_part_of_PBE0's_value_kJ_per_mol": -1.0}, "saddle_in_PBE0-D3(BJ)": {"imaginary_wavenumber_cm⁻¹": 919, "breaking": [{"bond": "C–H", "length_Å": 1.714, "order": 0.27}, {"bond": "Sn–N", "length_Å": 2.126, "order": 0.55}], "forming": [{"bond": "Sn–H", "length_Å": 1.896, "order": 0.44}], "moving_hydrogen's_intrinsic_charge_e": -0.2, "centre's_intrinsic_charge_e": 1.27, "atoms_Å": "Sn 0.000 0.000 0.000; Cl -1.603 -1.032 -1.347; Cl -0.189 2.276 0.526; Cl -0.802 -0.822 2.056; C 1.020 -3.243 -0.234; C 2.156 -2.357 0.251; C 2.457 -2.604 1.722; N 1.914 -0.924 0.065; C 2.393 -0.249 -1.003; C 2.927 1.133 -0.782; C 2.988 -0.958 -2.176; H 0.113 -3.070 0.349; H 0.783 -3.071 -1.285; H 1.291 -4.294 -0.116; H 3.058 -2.607 -0.317; H 1.594 -2.343 2.335; H 3.305 -2.001 2.049; H 2.693 -3.657 1.885; H 0.925 0.401 -1.606; H 3.972 1.007 -0.472; H 2.407 1.660 0.015; H 2.899 1.730 -1.693; H 2.466 -1.881 -2.414; H 2.982 -0.299 -3.042; H 4.034 -1.193 -1.954"}}, "rates": {"method": "Transition-state theory for this one path, with no tunnelling or recrossing. It's capped where the step or its reverse would outrun the collisions of hard spheres 5 Å across. It's the forward rate alone, in the high-pressure limit, so a small molecule at a reactor's pressure can be far slower, and a surface far faster. The rates aren't checked against measurements, and an error of 10 kJ/mol changes one 8-fold at 300 °C. The methods share their entropies, whose error can be tenfold too, and isn't in the spread.", "200 °C": {"log10_of_the_rate_per_s": {"ωB97M-V": -10.3, "PBE0-D3(BJ)": -9.4, "r²SCAN-D4": -7.9, "ωB97M(2)": -10.7, "CCSD(T)": -10.9}, "spread_across_methods_in_powers_of_ten": 3.0, "in_ωB97M-V": {"set_by": "the saddle", "ΔH_kJ_per_mol": 207, "log10_of_the_prefactor_of_exp(−ΔH/RT)_per_s": 12.5}}, "300 °C": {"log10_of_the_rate_per_s": {"ωB97M-V": -6.2, "PBE0-D3(BJ)": -5.4, "r²SCAN-D4": -4.2, "ωB97M(2)": -6.5, "CCSD(T)": -6.7}, "spread_across_methods_in_powers_of_ten": 2.5, "in_ωB97M-V": {"set_by": "the saddle", "ΔH_kJ_per_mol": 207, "log10_of_the_prefactor_of_exp(−ΔH/RT)_per_s": 12.6}}, "400 °C": {"log10_of_the_rate_per_s": {"ωB97M-V": -3.3, "PBE0-D3(BJ)": -2.6, "r²SCAN-D4": -1.6, "ωB97M(2)": -3.6, "CCSD(T)": -3.7}, "spread_across_methods_in_powers_of_ten": 2.1, "in_ωB97M-V": {"set_by": "the saddle", "ΔH_kJ_per_mol": 207, "log10_of_the_prefactor_of_exp(−ΔH/RT)_per_s": 12.7}}}, "species": [{"species": "SnCl3(NiPr2)", "name": "trichloro(diisopropylamido)tin", "formula": "C6H14Cl3NSn", "spin": "singlet", "starts_relaxed": {"by the learned potential": 32, "by DFT, until clearly higher": 3}, "in_PBE0-D3(BJ)": {"bonds_to_the_centre": [{"ligand": "Cl", "count": 1, "distances_Å": {"Sn–Cl": 2.323}, "bond_order": 0.79, "relaxed_force_constant_N_per_m": 215, "ligand's_intrinsic_charge_e": -0.37}, {"ligand": "Cl", "count": 2, "distances_Å": {"Sn–Cl": 2.308}, "bond_order": 0.83, "relaxed_force_constant_N_per_m": 232, "ligand's_intrinsic_charge_e": -0.35}, {"ligand": "NiPr2", "count": 1, "distances_Å": {"Sn–N": 1.987}, "bond_order": 0.86, "relaxed_force_constant_N_per_m": 281, "ligand's_intrinsic_charge_e": -0.25}], "angles_degrees": {"Cl–Sn–Cl": [105, 106, 108], "Cl–Sn–N": [107, 113, 116]}, "centre's_charge_e": {"intrinsic": 1.32, "Bader": 2.08}, "dipole_moment_D": 3.77, "highest_filled_level_eV": -6.91, "orbital_gap_eV": 4.73, "zero_point_energy_kJ_per_mol": 521.0, "entropy_at_298_K_J_per_mol_K": 542, "strongest_harmonic_infrared_bands_[cm⁻¹,km/mol]": [[377, 58], [388, 64], [1222, 74], [3125, 49], [3139, 50]], "atoms_Å": "Sn 0.000 0.000 0.000; Cl -1.252 -0.889 -1.743; Cl -0.440 2.266 -0.020; Cl -0.891 -0.882 1.937; C 1.776 -2.710 -0.229; C 2.594 -1.508 0.219; C 2.909 -1.571 1.706; N 1.970 -0.227 -0.127; C 2.651 0.626 -1.109; C 3.990 1.107 -0.568; C 2.792 -0.023 -2.481; H 0.820 -2.757 0.305; H 1.569 -2.671 -1.300; H 2.301 -3.641 -0.010; H 3.541 -1.539 -0.328; H 1.990 -1.540 2.296; H 3.529 -0.726 2.003; H 3.436 -2.496 1.953; H 2.024 1.517 -1.227; H 4.690 0.280 -0.432; H 3.858 1.606 0.392; H 4.446 1.810 -1.267; H 1.818 -0.312 -2.879; H 3.257 0.669 -3.185; H 3.419 -0.917 -2.436"}}, {"species": "SnHCl3", "name": "trichlorohydridotin", "formula": "HCl3Sn", "spin": "singlet", "starts_relaxed": {"by the learned potential": 16, "by DFT, until clearly higher": 3}, "in_PBE0-D3(BJ)": {"bonds_to_the_centre": [{"ligand": "H", "count": 1, "distances_Å": {"Sn–H": 1.694}, "bond_order": 0.86, "relaxed_force_constant_N_per_m": 234, "ligand's_intrinsic_charge_e": -0.12}, {"ligand": "Cl", "count": 3, "distances_Å": {"Sn–Cl": 2.302}, "bond_order": 0.85, "relaxed_force_constant_N_per_m": 241, "ligand's_intrinsic_charge_e": -0.35}], "angles_degrees": {"Cl–Sn–Cl": [107], "Cl–Sn–H": [112]}, "centre's_charge_e": {"intrinsic": 1.18, "Bader": 1.91}, "dipole_moment_D": 2.01, "highest_filled_level_eV": -9.43, "orbital_gap_eV": 7.14, "zero_point_energy_kJ_per_mol": 27.5, "entropy_at_298_K_J_per_mol_K": 344, "strongest_harmonic_infrared_bands_[cm⁻¹,km/mol]": [[130, 10], [379, 12], [391, 166], [550, 106], [1995, 54]], "atoms_Å": "Sn 0.000 0.000 0.000; H 0.403 -1.642 0.093; Cl 0.072 0.768 -2.169; Cl 1.448 1.296 1.235; Cl -2.123 0.397 0.797"}}, {"species": "iPrN=CMe2", "name": "N-isopropyl-2-propanimine", "formula": "C6H13N", "smiles": "CC(C)=NC(C)C", "spin": "singlet"}], "run_times": ["search over shapes, conformers and spins, with the learned potential OrbMol-v2, 3 runs (5 to 25 atoms): 15 to 239 s each on 4 vCPUs (AMD EPYC).", "PBE0-D3(BJ) relaxations and vibrations, in the DFT code (25 atoms): 495 s on 16 vCPUs (AMD EPYC).", "single points in four functionals, with PBE0's charges and bond orders, in the DFT code, 2 runs (25 atoms): 139 to 166 s each on 16 vCPUs (AMD EPYC).", "PBE0-D3(BJ) relaxations and vibrations, in the DFT code (5 atoms): 169 s on 4 vCPUs (AMD EPYC).", "single points in four functionals, with PBE0's charges and bond orders, in the DFT code (5 atoms): 54 s on 4 vCPUs (AMD EPYC).", "PBE0-D3(BJ) relaxations and vibrations, in the DFT code (20 atoms): 37 s on 8 vCPUs (AMD EPYC).", "single points in four functionals, with PBE0's charges and bond orders, in the DFT code (20 atoms): 65 s on 8 vCPUs (AMD EPYC).", "PBE0 single points without and with spin–orbit coupling, in the DFT code, 2 runs (25 atoms): 44 to 45 s each on 8 vCPUs (AMD EPYC).", "CCSD(T) in a triple-zeta basis, and MP2 in a quadruple-zeta one, in the DFT code, 2 runs (25 atoms): 40 to 48 s each on one H200.", "PBE0 single points without and with spin–orbit coupling, in the DFT code, 2 runs (5 to 20 atoms): 8 to 14 s each on 4 vCPUs (AMD EPYC).", "CCSD(T) in a triple-zeta basis, and MP2 in a quadruple-zeta one, in the DFT code (5 atoms): 21 s on 8 vCPUs (AMD EPYC).", "CCSD(T) in a triple-zeta basis, and MP2 in a quadruple-zeta one, in the DFT code (20 atoms): 142 s on 16 vCPUs (AMD EPYC).", "search for the saddle point, with the learned potential OrbMol-v2 (25 atoms): 975 s on 4 vCPUs (AMD EPYC).", "PBE0-D3(BJ) saddle search and vibrations, in the DFT code (25 atoms): 729 s on 16 vCPUs (AMD EPYC)."]}